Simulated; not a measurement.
{"formula": "BaGe4O9", "space_group": "P321", "property": "core-level binding energy in X-ray photoemission", "of": {"line": "O 1s"}, "method": {"name": "HSE06 without the valence electrons' spin–orbit coupling, with a core electron taken out of one atom in a supercell of 84 atoms, and the valence electrons relaxed (ΔSCF)", "program": "dft", "known_error": "In our tests without moments, this calculation in HSE06 missed 25 measured lines of B to Ti by 0.45 eV on average, mostly on the low side."}, "notes": ["The hole leaves the supercell charged. The DFT code adds 0.61 eV for its periodic images, with the electrons' permittivity of 3.2 to 3.3 that it gives in r²SCAN.", "Counted from the valence band's top, an energy tells as much of that top as of the atom's charge, and a spectrum that is counted from the Fermi level would lie higher.", "The sites of O are numbered as the structure lists them, and a value without a site is the mean over its atoms.", "The energies are the calculation's own, with no measured line to set their scale. In the supercell, the DFT code's search for a lower state of the electrons was off. Satellites, vibrations and surfaces are left out.", "The remaining notes are on the crystal's structure and ground state.", "The gap in r²SCAN is typically 20 to 30% too narrow, by our tests."], "values": {"binding_energy_from_the_valence_band_top_eV": 527.13, "binding_energy_from_the_valence_band_top_by_site_eV": {"O1": 527.55, "O2": 526.95, "O3": 527.55, "O4": 526.91, "O5": 526.89}, "counted_from": "the valence band's top"}, "structure": {"cell": {"a": 11.649, "c": 4.755}, "sites": [["Ba", "3e", 0.332, 0, 0], ["Ge", "1a", 0, 0, 0], ["Ge", "2d", "1/3", "2/3", 0.1011], ["Ge", "3f", 0.821, 0, 0.5], ["Ge", "6g", 0.1498, 0.6625, 0.5916], ["O", "3f", 0.5179, 0, 0.5], ["O", "6g", 0.0636, 0.1518, 0.2352], ["O", "6g", 0.1115, 0.7868, 0.6916], ["O", "6g", 0.182, 0.5885, 0.8752], ["O", "6g", 0.2502, 0.5137, 0.3256]], "relaxed_in": "r²SCAN", "starting_structure": "a calculated one from the Materials Project"}, "ground_state": {"method": "r²SCAN", "program": "dft", "energy_above_hull_meV_per_atom": 0, "magnetic_order": "none"}, "notes_on_the_results": {"notes": ["The same calculation in plain r²SCAN gives a mean of 528.63 eV. Part of that difference is the core's own, and alike in all of the element's crystals."]}, "run_times": {"this_property": ["HSE06 single point (42 atoms, 18 k-points): 36 s on 16 vCPUs (AMD EPYC).", "r²SCAN DFPT permittivity and Born charges with their ground state (42 atoms, 20 k-points, further k-points of its own for the field's response): 36 s on 16 vCPUs (AMD EPYC).", "pydefect, image-charge correction: 3 s on 4 vCPUs (AMD EPYC).", "HSE06 ΔSCF core-level binding energy from a ground state and a spin-polarised core-hole run, 5 runs (84 atoms, 9 k-points): 36 to 60 min each on 32 vCPUs, summing to 4.3 h.", "r²SCAN single point (42 atoms, 18 k-points): 24 s on 4 vCPUs (AMD EPYC).", "r²SCAN ΔSCF core-level binding energy from a ground state and a spin-polarised core-hole run, 5 runs (84 atoms, 9 k-points): 2.1 to 3.6 min each on 16 vCPUs (AMD EPYC), summing to 15 min.", "Together these used 141 vCPU-hours."]}}